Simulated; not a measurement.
{"formula": "Sr2CePuN4", "space_group": "P2/m", "property": "magnetic ordering temperature, exchange couplings and magnons", "method": {"name": "r²SCAN linear response, with a classical Monte Carlo", "program": "The DFT code and UppASD 6.0.2", "known_error": "Our tests had too few crystals with such spins to give its error."}, "notes": ["These values belong to the calculated collinear order, which may well not be the real one, and another order would have others.", "The spins are turned slightly, with all the electrons free to relax, and the energy is mapped on E = −Σ J e·e over pairs of unit vectors, so a positive J favours parallel spins.", "The response is on a k-mesh of 120 points, with 172 empty bands and a smearing of 0.05 eV.", "The Curie–Weiss temperature is much rougher than an ordering temperature, and can have the wrong sign where couplings compete.", "With the same couplings, quantum spins S would have mean-field and Curie–Weiss temperatures (S + 1)/S times as large as these classical ones.", "An element's sites are numbered as they come in the structure.", "The remaining notes are on the crystal's structure and ground state.", "A partly filled 5f shell has several states in r²SCAN, and a calculation can end in one that is up to 0.1 eV per atom above the lowest, with another gap and another ranking of the magnetic orders.", "r²SCAN puts the filled 5f levels of plutonium too high and the empty ones too low, so the real gap may be much wider than r²SCAN's.", "r²SCAN can choose the wrong magnetic order, or give one to a crystal that really has none."], "caution": "Some of these results are doubtful; see the notes after them.", "values": {"neel_temperature_K": null}, "structure": {"cell": {"a": 6.262, "b": 3.596, "c": 6.35, "beta": 109.59}, "sites": [["Sr", "1a", 0, 0, 0], ["Sr", "1e", 0.5, 0.5, 0], ["Ce", "1f", 0, 0.5, 0.5], ["Pu", "1g", 0.5, 0, 0.5], ["N", "2m", 0.2359, 0, 0.708], ["N", "2n", 0.2739, 0.5, 0.296]], "relaxed_in": "r²SCAN", "starting_structure": "a calculated one from the Alexandria database"}, "ground_state": {"method": "r²SCAN", "program": "dft", "energy_above_hull_meV_per_atom": 8, "magnetic_order": "antiferromagnetic"}, "notes_on_the_results": {"notes": ["Because of the f moments of Pu, none of the figures below is given as a value.", "In this calculation it is an insulator. Its spins are Pu 4.00 μB, with what they induce around them. The moment on N2 (0.13 μB) counts as induced, and not as a spin. Spin–orbit coupling is left out, and the functional describes the f moments of Pu badly, so what follows may be far from the truth.", "The chief couplings in meV, each with the first atom's number of such neighbours and how their spins lie: Pu–Pu +29.0 (2 at 3.60 Å, parallel), −0.35 (2 at 7.19 Å, parallel), +0.8 (4 at 7.22 Å, parallel), +0.06 (4 at 7.30 Å, opposed).", "All of one atom's couplings add up to: Pu +60.4 meV. In such a sum each counts as positive where it favours this order. The model fades them out between 7 and 14 Å, and each sum is of the faded ones, though the chief couplings are given whole. In the model, parallel spins lie 0.54 meV per spin below this order, with the structure held.", "Cooled in UppASD, the model ends in another collinear order, 0.54 meV per spin below this order. That gain is 1.7% of the cooled state's energy. In that state the Pu–Pu pairs at 7.30 Å that are opposed in this order have a mean cosine of +1.00, and the Pu–Pu pairs at 8.11 Å that are opposed in this order have a mean cosine of +1.00.", "In a classical Monte Carlo (UppASD) the cooled state orders at 71 K, against 238 K in mean field. That state isn't the collinear order that was calculated. In one direction its order has next to no stiffness, since its layers or chains are hardly coupled or since couplings cancel, and a lone layer or chain of such spins never quite orders. So the Monte Carlo's figure is only an estimate: the temperature at which the order spreads across the finite sample that was simulated, or across one of its layers. Whether and where the real crystal orders would depend on its anisotropy and on quantum fluctuations, which are left out. The Curie–Weiss temperature is +238 K for these classical spins.", "The remaining notes are on the crystal's structure and ground state.", "The ground state's moments on plutonium are the spins alone, without the orbital moments that spin–orbit coupling brings. The real moments on plutonium, and their order, may be quite different, or they may vanish."]}, "run_times": {"this_property": ["r²SCAN single point (16 atoms, 60 k-points, spin-polarised, light settings): 99 s on 4 vCPUs (Intel Xeon).", "r²SCAN single point with exchange couplings (16 atoms, 120 k-points, spin-polarised): 8.4 min on 16 vCPUs (Intel Xeon).", "UppASD, classical Heisenberg Monte Carlo temperature scan with the model's ground state (2 spins and 86 couplings per cell, supercells of some thousands of spins): 23 s on 16 vCPUs (Intel Xeon).", "Together these used 2.5 vCPU-hours."]}}